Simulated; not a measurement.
{"formula": "In2Nb6VCl18", "space_group": "R-3", "property": "magnetic ground state among collinear orders", "method": {"name": "r²SCAN+U (U = 1 eV on V)", "program": "dft", "known_error": "On oxides and halides with a U in our tests, it told rightly whether a magnet has a net moment or is an antiferromagnet in 158 of 184, missed measured ordered moments by 0.3 μB on average, and gave an order to 10 of 11 that really have none. Its competing phases and elements may have used one too. Put on one zero, their energies agreed within 0.13 meV per atom in nine of ten, but about one magnetic run in fifty ended in another state."}, "notes": ["The moments are spins alone, and a site's is that within a sphere whose radius is about 0.4 of its atom's shortest bond.", "In our tests on five chlorides and bromides, the gap in r²SCAN with a U was up to 1.5 eV too narrow."], "caution": "Some of these results are doubtful; see the notes after them.", "structure": {"cell": {"a": 9.193, "c": 25.333}, "sites": [["In", "6c", 0, 0, 0.2787], ["Nb", "18f", 0.0438, 0.2017, 0.5471], ["V", "3a", 0, 0, 0], ["Cl", "18f", 0.0298, 0.2414, 0.942], ["Cl", "18f", 0.0484, 0.2438, 0.1675], ["Cl", "18f", 0.0507, 0.2364, 0.3889]], "relaxed_in": "r²SCAN+U (U = 1 eV on V)", "starting_structure": "a calculated one from the Materials Cloud three-dimensional crystals database, as copied in the data set Massive Atomic Diversity"}, "values": {"magnetic_order": "ferromagnetic", "kind_of_order_is_decided_in_this_method": false, "net_moment_μB_per_formula_unit": 3.0, "magnetisation_T": 0.057, "site_moments_μB": {"V": 2.55}, "list_of_orders": [{"order": "spins opposed in none of the V–V pairs at 9.19 Å and all at 9.97 Å", "energy_meV_per_magnetic_atom": -0.1}, {"order": "spins opposed in 2/3 of the V–V pairs at 9.19 Å and 1/3 at 9.97 Å", "energy_meV_per_magnetic_atom": 0.0}, {"order": "parallel spins", "energy_meV_per_magnetic_atom": 0}, {"order": "spins opposed in 2/3 of the V–V pairs at 9.19 Å and 2/3 at 9.97 Å", "energy_meV_per_magnetic_atom": 0.0}]}, "ground_state": {"method": "r²SCAN+U", "program": "dft", "energy_above_hull_meV_per_atom": 9}, "notes_on_the_results": {"notes": ["By their coarse meshes of k-points, the list's energies can be several meV off.", "The magnetic order is undecided, since the lowest states are too close to rank with confidence. One of them has opposed spins and no net moment, and the values are for another. The spins lie 9.2 Å or more apart and hardly couple, so they would be paramagnetic at all but the lowest temperatures.", "No state is clearly lower than this one, of those found from five collinear starts. The list's distances and energies, per V, are from rougher runs with fewer k-points, on the structure relaxed from parallel spins. With the full k-points, and relaxed only where that promised a gain, the best other state lies 0.1 meV per V lower. That is so slight that parallel spins are shown by convention. The list leaves out the state without moments, which lies at +2995."]}}